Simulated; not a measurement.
{"formula": "Fe3Zn10", "space_group": "Fmm2", "property": "orbital make-up of the electronic states", "method": {"name": "r²SCAN, with Löwdin's projections of the states", "program": "our DFT code", "known_error": "In our tests on 61 crystals, our DFT code and VASP agreed within 0.05 eV on a centre and 1 point on a share nine times in ten, but another choice of orbitals often changes a share by 10 to 60% of itself, and typically moves a centre by 0.1 eV, or by 0.3 for an early metal's d and 0.7 for a metal's p."}, "notes": ["Our DFT code projects the states on free atoms' orbitals, made orthogonal by Löwdin's method, and our own script averages over energy, so counts and shares are approximate.", "A shell's centre is the mean energy of the middle 80% of its filled states, over all its element's atoms, and its marks are the means around their 10% and 90% points. Its count includes its share of the bonds, so a formally empty shell has one too.", "In our tests against measurement (in arXiv:1505.05245 and arXiv:2007.11150), r²SCAN put the d states of Zn and Cd 1.6 to 3.2 eV too high.", "Energies are from the Fermi level, and states are counted down to −12 eV, or −17 for Zn 3d. A shell may have gaps between its marks, so its centre is a mean and needn't be a level. Weight in a distant band can pull a mark far out, and the centre too.", "Densities of states are of both spins, and are converged to about 5%, except beside narrow peaks and in dips. Those at the Fermi level are averaged over about 0.1 eV, so beside a steep edge they take in its tail.", "The remaining notes are on the crystal's structure and ground state.", "r²SCAN puts the magnetic metals Cr, Fe and Co too low in energy beside many of their compounds, so one that has been made can seem unstable, most of all where that element is among its competing phases.", "r²SCAN can give a metal moments that are too large, or that the real one lacks, and can choose the wrong order."], "caution": "Some of these results are doubtful; see the notes after them.", "structure": {"cell": {"a": 12.569, "b": 12.59, "c": 8.918}, "sites": [["Fe", "8c", 0, 0.1631, 0], ["Fe", "8d", 0.1031, 0, 0.0656], ["Fe", "8d", 0.1702, 0, 0.3347], ["Zn", "4a", 0, 0, 0.529], ["Zn", "4a", 0, 0, 0.815], ["Zn", "8c", 0, 0.1035, 0.2721], ["Zn", "8c", 0, 0.1941, 0.7174], ["Zn", "8d", 0.1963, 0, 0.6158], ["Zn", "16e", 0.1256, 0.1771, 0.4752], ["Zn", "16e", 0.178, 0.1295, 0.8646], ["Zn", "16e", 0.1788, 0.1778, 0.1685]], "relaxed_in": "r²SCAN", "starting_structure": "a calculated one from the Materials Project"}, "values": {"filled_shells": {"Fe 3d": {"electrons_per_atom": 7.0, "centre_eV": -2.47, "lower_mark_eV": -4.4, "upper_mark_eV": -0.7}, "Zn 3d": {"electrons_per_atom": 10.0, "centre_eV": -7.6, "lower_mark_eV": -8.2, "upper_mark_eV": -7.0}}, "states_at_the_fermi_level_per_eV_per_atom": 0.32, "mean_states_per_eV_per_atom_in_ranges_from_the_fermi_level": {"−1.5 to 0 eV": 0.53, "−0.3 to 0 eV": 0.39, "0 to 0.3 eV": 0.28, "0 to 1.5 eV": 0.35}, "shares_at_the_fermi_level_percent": {"Fe 3d": 55, "Zn 3d": 2, "the rest": 43}, "states_at_the_fermi_level_per_eV_per_atom_of_its_element": {"Fe 3d": 0.76, "Zn 3d": 0.008}}, "ground_state": {"method": "r²SCAN", "program": "our DFT code", "energy_above_hull_meV_per_atom": 4, "magnetic_order": "ferromagnetic"}, "notes_on_the_results": {"notes": ["Within 1.5 eV of the Fermi level the density of states, per eV and atom and averaged over about 0.1 eV, is highest (0.69) at −1.15 eV. Within 1.5 eV of the Fermi level it is lowest (0.16) at +0.45 eV.", "The rest of the states lies in shells that aren't named, such as most elements' outer s, or in no orbital, as between the atoms. At the Fermi level it is so large that the named shells are a poor description. Most metals' empty p shells aren't projected on, so their neighbours' counts and shares take in part of that weight."]}, "run_times": {"this_property": ["Our DFT code, r²SCAN single point with density of states, 2 runs (26 atoms, 11×11×11 k-mesh for the density of states, spin-polarised): 6.3 min (6×6×6 k-mesh) and 21 min (9×9×9 k-mesh) on 16 vCPUs."]}}